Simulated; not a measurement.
{"formula": "Ge2SeS", "space_group": "P2_1/m", "property": "Seebeck coefficient against doping and temperature", "of": {"carriers": "electrons"}, "method": {"name": "Boltzmann equation at a constant relaxation time, on HSE06's bands with spin–orbit coupling, as our own script fitted them to its levels and r²SCAN's", "program": "The DFT code and BoltzTraP2 26.3.1", "known_error": "In our only tests with gaps over 1 eV in r²SCAN, on three oxides and TiCoSb, whose gaps reach 2.2 eV, it fell short of all 14 measured coefficients, typically by a third. Our checks add no k-points between the lines that a note describes, so a value can occasionally be off by several times what they show, above all where many bands cross near an edge, as in a supercell."}, "notes": ["Each mass is that of one parabolic band with as many electrons and the same conductivity or Seebeck coefficient.", "The values without an axis are for grains of all orientations side by side. In so low a symmetry the axes are the conductivity's principal ones, which are found anew at each doping and temperature.", "While one sign of carrier conducts, the coefficient depends on how the relaxation time changes with energy, and not on its length. The second set of values has scattering in proportion to the density of states, which in doped crystals missed measurements by more, nearly always falling short, and sometimes had the wrong sign.", "The highest power factor is sought among the dopings of 10¹⁷ to 10²¹ per cm³ that give the coefficient the carriers' own sign, and leave the Fermi level within 0.5 eV of the gap.", "Doping only moves the Fermi level in the static crystal's bands, which is crude at 10²¹ per cm³. Phonon drag and polarons are left out, and whether the crystal can be so doped or so heated isn't calculated.", "The remaining notes are on the crystal's structure and ground state.", "The gap in r²SCAN+rVV10 is typically 20 to 30% too narrow, by our tests."], "structure": {"cell": {"a": 4.499, "b": 3.708, "c": 10.725, "beta": 90.54}, "sites": [["Ge", "2e", 0.1103, 0.25, 0.3669], ["Ge", "2e", 0.3631, 0.25, 0.8847], ["Se", "2e", 0.5082, 0.25, 0.6536], ["S", "2e", 0.9856, 0.25, 0.1462]], "relaxed_in": "r²SCAN+rVV10", "starting_structure": "an ordered model of a disordered alloy, made by putting other elements into a structure from the Materials Project or the Crystallography Open Database and relaxing it with the learned potential PET-OMat"}, "values": {"net_doping_per_cm3": [1e+18, 1e+19, 1e+20, 1e+21], "seebeck_coefficient_microvolt_per_K": {"300 K": [-591, -393, -199, -47], "600 K": [-663, -465, -268, -91], "900 K": [-706, -508, -311, -127]}, "seebeck_coefficient_with_scattering_by_density_of_states_microvolt_per_K": {"300 K": [-558, -360, -173, -30], "600 K": [-631, -433, -237, -58], "900 K": [-669, -471, -274, -86]}, "seebeck_coefficient_by_axis_microvolt_per_K": {"best conducting": {"300 K": [-580, -382, -196, -50], "600 K": [-670, -471, -275, -94], "900 K": [-712, -514, -317, -128]}, "second": {"300 K": [-609, -410, -205, -42], "600 K": [-657, -458, -260, -85], "900 K": [-698, -500, -303, -123]}, "third": {"300 K": [-585, -387, -195, -46], "600 K": [-661, -462, -266, -92], "900 K": [-707, -509, -312, -132]}}, "conductivity_over_relaxation_time_1e18_per_ohm_m_s": {"300 K": [0.063, 0.63, 6.4, 63], "600 K": [0.064, 0.64, 6.4, 60], "900 K": [0.062, 0.62, 6.1, 57]}, "conductivity_over_relaxation_time_by_axis_1e18_per_ohm_m_s": {"best conducting": {"300 K": [0.084, 0.83, 8.4, 90], "600 K": [0.084, 0.84, 8.5, 86], "900 K": [0.084, 0.84, 8.4, 81]}, "second": {"300 K": [0.063, 0.64, 6.8, 60], "600 K": [0.067, 0.67, 6.7, 57], "900 K": [0.062, 0.62, 6.2, 54]}, "third": {"300 K": [0.041, 0.41, 4.2, 39], "600 K": [0.041, 0.41, 4.1, 38], "900 K": [0.039, 0.39, 3.9, 36]}}, "undoped_seebeck_coefficient_microvolt_per_K": {"900 K": -361}, "undoped_seebeck_coefficient_with_scattering_by_density_of_states_microvolt_per_K": {"900 K": -304}, "undoped_seebeck_coefficient_by_axis_microvolt_per_K": {"best conducting": {"900 K": -375}, "second": {"900 K": -563}, "third": {"900 K": -104}}, "undoped_conductivity_over_relaxation_time_1e18_per_ohm_m_s": {"900 K": 0.0016}, "undoped_conductivity_over_relaxation_time_by_axis_1e18_per_ohm_m_s": {"best conducting": {"900 K": 0.0021}, "second": {"900 K": 0.0014}, "third": {"900 K": 0.0012}}, "undoped_carriers_of_each_sign_per_cm3": {"900 K": 1.7e+16}, "fermi_level_above_the_conduction_band_bottom_eV": {"300 K": [-0.11, -0.05, 0.02, 0.19], "600 K": [-0.27, -0.15, -0.03, 0.18], "900 K": [-0.46, -0.28, -0.09, 0.16]}, "conductivity_mass_in_electron_masses": {"300 K": [0.45, 0.45, 0.44, 0.45], "600 K": [0.44, 0.44, 0.44, 0.47], "900 K": [0.46, 0.46, 0.46, 0.49]}, "seebeck_mass_in_electron_masses": {"300 K": [2.1, 2.1, 2.0, 1.6], "600 K": [1.9, 1.9, 1.8, 1.6], "900 K": [1.7, 1.7, 1.7, 1.6]}, "highest_power_factor_over_relaxation_time_1e10_W_per_m_K2_s": {"300 K": 27, "600 K": 61, "900 K": 96}, "doping_at_that_power_factor_per_cm3": {"300 K": 2e+20, "600 K": 4e+20, "900 K": 6e+20}, "seebeck_coefficient_at_that_power_factor_microvolt_per_K": {"300 K": -150, "600 K": -158, "900 K": -160}, "gap_of_these_bands_eV": 1.52}, "ground_state": {"method": "r²SCAN+rVV10", "program": "dft", "energy_above_hull_meV_per_atom": 30, "magnetic_order": "none"}, "notes_on_the_results": {"notes": ["The bands are r²SCAN's, corrected by a fit to HSE06's own levels at 42 k-points. Near the edges the fit misses a point that is left out of it by about 6 meV, on average.", "The bands have a gap of 1.52 eV, against a gap of 1.22 eV in r²SCAN with spin–orbit coupling.", "Within 0.3 eV of their bottom, the conduction bands have minima at a point near k = (0.02, 0.36, 0.14) (2 valleys), at Γ (one valley, 0.04 eV higher), at a point near k = (0.12, 0.5, 0.03) (2 valleys, 0.04 eV higher) and at a point near k = (0.4, 0, 0.17) (2 valleys, 0.25 eV higher). Here k is in the reciprocal axes of the conventional cell. Valleys with a barrier of under 15 meV between them count as one. Where two bands cross, the interpolation can make the crossing look like a valley.", "The sums count the calculated bands' states within 1.2 eV of the band edges, with BoltzTraP2's limit on the Fermi function's argument (fd._FD_XMAX) set to 60. For the second set, our script finds the mean squared velocity at each energy in bins of 0.005 meV, on up to eight randomly shifted k-meshes.", "BoltzTraP2 interpolated the bands from 3,188 k-points that symmetry leaves distinct, and misses further points near the edges by about 1 meV. The crystal's lattice planes lie up to 10.7 Å apart, so each k-point near a band edge was put on a line of 16 across the zone, at right angles to those planes. As a check, the sums were repeated with lines of half as many, and with a Fourier series that is smoother from one line to the next, each time with other random shifts. That changes the given tables of Seebeck coefficients and conductivities by 1% or less, with a coefficient's size taken as at least 86 μV/K and at most 500.", "The undoped values hang on the gap, and the coefficient above all on the assumption that electrons and holes have the same relaxation time. At 900 K they hold only for a perfect crystal, since a real one's defects can outnumber so few carriers. At 300 and 600 K so few carriers cross the gap that they aren't given."]}, "run_times": {"this_property": ["r²SCAN single point, 2 runs (8 atoms): 7 s (60 k-points) and 12 s (200 k-points) on 4 vCPUs (AMD EPYC).", "r²SCAN single point with band energies, 2 runs (8 atoms, 60 k-points): 6 s (bands at 24 k-points) and 16 s (bands at 110 k-points) on 4 vCPUs (AMD EPYC).", "r²SCAN+SOC single point with band energies, 30 runs (8 atoms, 60 k-points): from 8 s (bands at 32 k-points) to 83 s (bands at 129 k-points) on 16 vCPUs, summing to 18 min.", "Gaussian-process model of a hybrid's correction to the bands, 3 runs: 2 s each on 4 vCPUs (AMD EPYC), summing to 6 s.", "HSE06+SOC single point with band energies, 2 runs (8 atoms, 30 k-points, light settings): 65 s (bands at 12 k-points) and 99 s (bands at 18 k-points) on 16 vCPUs (AMD EPYC).", "BoltzTraP2, band interpolation and Boltzmann transport, 3 runs (8 atoms, 10 bands): from 87 s (1,673 irreducible k-points) to 4.4 min (3,188 irreducible k-points) on 16 vCPUs (AMD EPYC), summing to 7.5 min.", "BoltzTraP2, band interpolation and search for valleys (8 atoms, 10 bands, 600 irreducible k-points): 27 s on 4 vCPUs (AMD EPYC).", "Together these used 7.6 vCPU-hours."]}}